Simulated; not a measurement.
{"formula": "FeIrAs4", "space_group": "P2/m", "property": "relaxed structure and formation energy", "method": {"name": "r²SCAN", "program": "dft", "known_error": "On magnetic metals in our tests, it missed measured formation enthalpies by 0.08 eV per atom and volumes by 2% on average. Its competing phases and elements may have used any of our builds. Put on one zero, their energies agreed within 0.13 meV per atom in nine of ten, but about one magnetic run in fifty ended in another state."}, "notes": ["A learned potential took the relaxation's first steps, and DFT finished it. No distortion of lower symmetry was looked for, except any that an order of spins or orbitals brings, so the crystal may be unstable against one.", "The values with spin–orbit coupling rest on a further run, with no atom moved and the spins started along c. All the others leave it out.", "The hull is built from a list of measured and predicted phases of these elements, in the same method. Most of those were relaxed by a learned potential and then loosely by DFT, which in a few left the potential's cell as it was.", "In our tests the cohesive energies of 22 transition metals missed by 0.4 eV per atom on average, and a compound carries its elements' errors in proportion.", "The states at the Fermi level are averaged over about 0.1 eV.", "A label such as As1 counts that element's sites, in the structure's order.", "Our list of phases has no other structure of this formula, so none was compared.", "r²SCAN puts the magnetic metals Cr, Fe and Co too low in energy beside many of their compounds, so one that has been made can seem unstable, most of all where that element is among its competing phases. In our tests, the formation energies of CoSb, Co₂P, Zr₂Co, HfCo₂, FeGe, FeSi and Cr₃Si lay about 0.1 to 0.2 eV per atom above measured ones, but those of Pt's alloys with Cr or Fe (CrPt₃, FePt, FePt₃ and Fe₃Pt) lay about as far below.", "r²SCAN can give a metal moments that are too large, or that the real one lacks, and can choose the wrong order."], "caution": "Some of these results are doubtful; see the notes after them.", "values": {"formation_energy_eV_per_atom": -0.297, "energy_above_hull_meV_per_atom": 68, "cohesive_energy_eV_per_atom": 4.18, "band_gap_eV": 0.0, "states_at_fermi_level_per_eV_per_atom": 0.15, "unenhanced_sommerfeld_coefficient_mJ_per_K2_per_mol_of_atoms": 0.35, "density_g_per_cm3": 9.24, "volume_Å3_per_atom": 16.41, "magnetic_order": "antiferromagnetic", "kind_of_order_is_decided_in_this_method": false, "net_moment_μB_per_formula_unit": 0.0, "formation_energy_with_spin_orbit_eV_per_atom": -0.293, "band_gap_with_spin_orbit_eV": 0.0, "states_at_fermi_level_with_spin_orbit_per_eV_per_atom": 0.15, "dimensions_of_bonding": 3, "is_polar": false, "nearest_neighbours_Å": {"Fe–As": 2.33, "Ir–As": 2.48}, "neighbours": {"Fe": "6 As (2 at 2.33 and 4 at 2.38 Å) [FeAs₆ octahedron, angles 81 to 99°]", "Ir": "6 As (2 at 2.48 and 4 at 2.49 Å) and 2 Ir at 3.10 Å [IrAs₆ octahedron, angles 77 to 103°]", "As1": "1 Fe at 2.33 Å, 1 As at 2.47 Å and 2 Ir at 2.49 Å", "As2": "2 Fe at 2.38 Å, 1 Ir at 2.48 Å and 1 As at 2.48 Å"}, "shortest_distances_of_other_pairs_Å": {"Fe–Fe": 3.1}, "lowest_mixture_of_other_formulas": [{"formula": "IrAs3", "space_group": "Im-3", "share_of_atoms": 0.667, "formation_energy_eV_per_atom": -0.495, "structure_is_from": "the Materials Project"}, {"formula": "FeAs", "space_group": "Pnma", "share_of_atoms": 0.333, "formation_energy_eV_per_atom": -0.105, "structure_is_from": "the Materials Project"}], "energy_above_that_mixture_meV_per_atom": 68}, "structure": {"cell": {"a": 5.251, "b": 3.098, "c": 6.053, "beta": 89.97}, "sites": [["Fe", "1a", 0, 0, 0], ["Ir", "1h", 0.5, 0.5, 0.5], ["As", "2m", 0.1677, 0, 0.6434], ["As", "2n", 0.312, 0.5, 0.1244]], "relaxed_in": "r²SCAN", "before_relaxation": {"source": "a calculated one, made by putting other elements into a structure from the Materials Project or the Crystallography Open Database and relaxing it with the learned potential PET-OMat", "space_group": "P2/m", "cell": {"a": 5.358, "b": 3.043, "c": 6.104, "beta": 90.18}, "sites": [["Fe", "1a", 0, 0, 0], ["Ir", "1h", 0.5, 0.5, 0.5], ["As", "2m", 0.1656, 0, 0.645], ["As", "2n", 0.3129, 0.5, 0.1252]]}}, "notes_on_the_results": {"notes": ["Through its 6 As, Fe shares edges with 2 Fe, and corners with 8 Ir. Through its 6 As, Ir shares edges with 2 Ir, and corners with 8 Fe.", "The formation energy is relative to ferromagnetic bcc Fe, fcc Ir and black As (not its usual form).", "The magnetic order is undecided, since the lowest states are too close to rank with confidence."]}, "run_times": {"relaxation_and_ground_state": ["r²SCAN single point, 11 runs (6 atoms): from 8 s (450 k-points, light settings) to 27 s (378 k-points, spin-polarised, light settings) on 4 vCPUs (AMD EPYC), summing to 3.3 min.", "r²SCAN single point, 17 runs (spin-polarised): from 13 s (12 atoms, 224 k-points, light settings) to 85 s (24 atoms, 216 k-points) on 16 vCPUs, summing to 7.8 min.", "r²SCAN relaxation, 2 runs (spin-polarised): 15 s (6 atoms, 378 k-points, 7 steps) and 78 s (24 atoms, 90 k-points, 6 steps) on 16 vCPUs (AMD EPYC).", "r²SCAN single point with band energies (12 atoms, 432 k-points, bands at 290 k-points, spin-polarised): 31 s on 16 vCPUs (AMD EPYC).", "r²SCAN single point with density of states (12 atoms, 108 k-points, 864-point k-mesh for the density of states, spin-polarised): 20 s on 16 vCPUs (AMD EPYC).", "r²SCAN+SOC single point with density of states (12 atoms, 108 k-points, 864-point k-mesh for the density of states): 92 s on 16 vCPUs (AMD EPYC).", "Together these used 3.3 vCPU-hours."]}}